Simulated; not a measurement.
{"formula": "MoPd2Au", "space_group": "P4/mmm", "property": "phonon-limited electrical resistivity", "method": {"name": "Harmonic phonons and their coupling to the electrons by linear response in PBEsol, with spin–orbit coupling, and then the Boltzmann equation, whose result our own script scales to the converged plasma energy", "program": "dft", "known_error": "In our tests on 16 heavy metals it gave 0.6 to 1.3 times the measured resistivities, and typically 0.85 times."}, "notes": ["Its metals are perfectly ordered here, and a real alloy of them may not be. The resistivity is the ordered model's. Scattering by disorder is left out, and can far outweigh the phonons', so the disordered alloy's may be many times higher.", "The mesh of phonons stands for a supercell 12 Å wide. The electrons' smearing of 0.4 eV, with which the phonons were calculated, can hide a weak charge-density wave. For the sums over the Fermi surface, the phonons and their coupling were interpolated onto a much denser mesh.", "The resistivity that is given without an axis is the inverse of the conductivity's mean over directions, the mean free path is a mean too, and the plasma energy a root mean square.", "In our tests on 19 superconductors, which were without spin–orbit coupling, λ in PBEsol missed the value inferred from experiment by a factor of 1.4 on average.", "It's in PBEsol since we don't run r²SCAN's linear response with spin–orbit coupling."], "caution": "Some of these results are doubtful; see the notes after them.", "values": {"resistivity_300K_microohm_cm": 9.7, "resistivity_by_axis_300K_microohm_cm": {"a": 8.5, "c": 13}, "resistivity_rise_300K_percent_per_K": 0.35, "resistivity_77K_microohm_cm": 1.7, "resistivity_of_8nm_wire_along_best_of_three_axes_300K_microohm_cm": 16, "current_weighted_mean_free_path_300K_nm": 13, "drude_lifetime_300K_fs": 13, "electronic_thermal_conductivity_by_wiedemann_franz_300K_W_per_m_K": 76, "plasma_energy_eV": 6.2, "plasma_energy_by_axis_eV": {"a": 6.7, "c": 5.1}, "root_mean_square_fermi_speed_1e6_m_per_s": 0.63, "states_of_both_spins_at_fermi_level_per_eV_per_atom": 0.57, "electron_phonon_coupling_lambda": 0.37, "transport_electron_phonon_coupling": 0.49, "phonon_energy_below_which_half_of_the_transport_coupling_lies_meV": 14, "phonon_energy_below_which_half_of_the_resistivity_at_77K_lies_meV": 12}, "structure": {"cell": {"a": 2.769, "c": 8.123}, "sites": [["Mo", "1a", 0, 0, 0], ["Pd", "2h", 0.5, 0.5, 0.2358], ["Au", "1b", 0, 0, 0.5]], "relaxed_in": "r²SCAN", "starting_structure": "a calculated one from the Open Quantum Materials Database"}, "ground_state": {"method": "r²SCAN", "program": "dft", "energy_above_hull_meV_per_atom": 0, "magnetic_order": "none"}, "notes_on_the_results": {"notes": ["A separate calculation in r²SCAN, without spin–orbit coupling, found an imaginary harmonic phonon, of 8.1i meV. So the crystal may distort, or its softest phonons may depend much on the method or the meshes, and these values may be well off.", "The values aren't for the structure given, but for the one to which it relaxes again in PBEsol without spin–orbit coupling, where its volume is 2.4% smaller.", "In μΩ cm, the resistivity is 1207 times the transport coupling, λ_tr, over the square of the plasma energy in eV, times 0.97 for how fully 300 K excites the phonons, and times 0.65 for the rest: the current favours the states that scatter least, and the bands change within kT of the Fermi level. The rise with temperature and the value at 77 K are by Ziman's formula, which at 77 K lay 10 to 80% above the full Boltzmann equation in our tests.", "The wire is a square one along a, the best of three directions at right angles, whose walls scatter every electron diffusely. Wires in other directions may differ: in our two tests on cubic metals, they gave up to 7% more in NiAl, and about twice as much in ReO₃.", "The mean free path isn't scaled to the converged plasma energy, and its convergence with the mesh for the Fermi surface wasn't checked. With an eighth of the points on the mesh for the Fermi surface, the resistivity comes out 2% lower, and the wire's differs by 1%. The full mesh's density of states is within 3% of the converged one. The phonons' own mesh wasn't refined. At q = (0, 0, 0.5), q = (0.5, 0, 0), q = (0.5, 0, 0.5) and q = (0.5, 0.5, 0) in the reciprocal axes of the cell that is given, where a distortion would double the primitive cell, the phonons are merely interpolated, so an instability there could be missed."]}, "run_times": {"this_property": ["PBEsol single point (4 atoms, 128 k-points): 4 s on 4 vCPUs (Intel Xeon).", "PBEsol relaxation, 2 runs (4 atoms, 5 steps): 8 s (588 k-points) and 35 s (3,468 k-points) on 4 vCPUs (Intel Xeon).", "PBEsol+SOC DFPT electron–phonon coupling with its ground state, Boltzmann resistivity and Eliashberg equations (4 atoms, 486 k-points, 18-point q-mesh, 18,000-point fine k- and q-mesh): 4.0 h on 60 vCPUs (Intel Xeon).", "Together these used 237 vCPU-hours."]}}